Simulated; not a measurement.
{"property": "capture of carriers at a defect's level", "host": "hexagonal La₂O₃", "formula": "La2O3", "space_group": "P-3m1", "defect": "vanadium (V, which isn't a vacancy) on a site of La", "symbol": "V_La", "level": "(+3/+2)", "series": ["Capture at the levels of V_La in hexagonal La₂O₃", "Capture at the (+3/+2) level of V_La in hexagonal La₂O₃, alone and with a neighbouring defect", "Capture at the (+3/+2) level of defects on a site of La in hexagonal La₂O₃", "Capture at the (+3/+2) level of V on a cation's site, in several hosts"], "method": "Every value is calculated by DFT, and not measured, in our plane-wave PAW DFT code. Each is under its method's name: the screened hybrid HSE06; DD-r²SCAN, which is r²SCAN with a share of 1/ε∞ = 0.225 of unscreened exact exchange; the middle-range hybrid HISS; or plain r²SCAN, whose gap is too narrow. The cell has 120 sites, on r²SCAN's lattice, with one mean-value k-point and smooth cutoffs centred on 510 eV (HSE06 and HISS) and 540 eV (DD-r²SCAN and r²SCAN). Each charge's start came from a search of many sites, shapes and spins in r²SCAN and HSE06. HSE06 relaxed those starts. To find two states that a downhill path joins, one charge's structure is then given the other charge and relaxed. Each method relaxed both states at those spins, and followed each along the line through the minima, with closed shells kept unpolarised. Lower electronic states were searched for at both minima's structures, and not at the other points. The points take a looser SCF tolerance than the default, which moved a test's energy by under 0.2 meV. Where the carrier leaves its orbital on the defect, the difference of the two curves is extended as a straight line. Levels have Kumagai and Oba's correction (Phys. Rev. B 89, 195205), and count from that method's own band edges. The ions beyond the cell are added, as a second vibration that a point charge displaces, to the relaxation energies, Huang–Rhys factors, light, barriers and cross-sections. Cross-sections follow Alkauskas, Yan and Van de Walle (Phys. Rev. B 90, 075202), on each method's anharmonic curves. All take HSE06's electron–phonon coupling with the bands within 26 meV of the edge, uncorrected for the cell's charge, and a point charge's Sommerfeld factor at HSE06's harmonic mean mass. That analysis is by our own code. There is no spin–orbit coupling, dispersion term, vibrational entropy or narrowing of the gap by vibrations.", "lab_check": {"result": "This kind missed most of the marks that were set before it was compared with measurements. Only its levels passed. The figures are HSE06's, mostly for Si, Ge and GaN, and no gate oxide or silicon nitride was checked.", "levels": "Passed in HSE06 and DD-r²SCAN, and missed in the other two. 55 of 57 were found, and missed by 0.13 eV on average (10% of the gap), and by up to 0.67. DD-r²SCAN's missed by 0.13, HISS's by 0.18 and r²SCAN's by 0.28. Differences within a host missed by 0.14 eV, which is 90% of their mean size, though those over 0.2 eV had the right sign in 93% of pairs. The only three in oxides (Ga₂O₃ and ZnO) were all about 0.4 eV too shallow (34 to 71% of their depth). HSE06's gaps of GaN and AlN are 8% too narrow, and the other hybrids' 5 to 16% too wide. Oxides' gaps may be further off.", "relaxation_energies": "Missed. 20 were too large by 0.17 eV on average (53% of the measured mean), as an offset and not a factor, and the other hybrids' were larger still. In GaN about 0.07 eV of that comes from how the measured ones are defined. Changes within a host were good to 28%, and those over 0.1 eV had the right sign in 96% of pairs. Ten phonon energies were 37% too low, largely as they leave out the ions beyond the cell.", "light": "Missed. All 16 energies were too low, by 0.45 eV on average (17%; DD-r²SCAN's missed by 12% and HISS's by 11%) and by up to 1.3 in ZnO, though changes over 0.2 eV within a host all had the right sign. Ten widths in GaN were within 11% on average, but their order was unreliable.", "cross_sections": "Missed badly. 30 of 44 got a value. The 16 that release under three times their relaxation energy were off by a median factor of 10, and by up to 10⁵. The other 14 were off by a median factor of about 6,000, and by up to 10¹⁰ or more, nearly all too low, as were all 7 at attractive centres.", "barriers": "Missed. The cross-sections' own had a value for only 11, which missed by 0.02 eV on average, or as much as their size. Of the 16 classical barriers on the curves, 8 were under 0.1 eV, and the rest were 0.12 to 2.3 eV. So a high barrier or a small cross-section here doesn't show that the real capture is slow."}, "known_error": "A random sample, of 69 levels of 25 defects, was repeated in HSE06 in a cell about twice as large, at one k-point. In gaps over 2 eV the levels moved by 0.3% of the gap on average, the relaxation energies by 1.5% of their mean and the barriers by 5% of theirs. In narrower gaps those were 1.3%, 7% and 27%, the last mostly in a few cases. Cross-sections typically moved under twofold, but at worst by over 10⁵ (in Ge). By the later, fuller set of those repeats, about one in nine distances between the minima, and one in seven Huang–Rhys factors, moved by 10% or more. Searching 26 crossings in all coordinates changed their barriers by about 20% of their mean, and lowered 5 by over 0.1 eV. In a small cell, VASP's HSE06 repeated 172 sums of the two relaxation energies to 0.3% of their mean in the wider gaps, and to 0.5% in the narrower. In one more it ended in another electronic state, and was 55% higher. A barrier that rests on an extended curve is rough. Searching 47 defects again, with three times the random moves, found a state that was over 0.1 eV lower at 5 of their 154 stable charges (3%), all in oxides.", "definitions": "Q is the mass-weighted distance along the straight line from the higher charge's minimum (x = 0) to the lower's (x = 1). A charge's relaxation energy is its energy at the other's structure above its own minimum. Its phonon energy is from the cell's curvature along Q about that minimum, and its Huang–Rhys factor counts the phonons in its relaxation. A barrier on the curves is the least classical energy at which the two states meet, with the carrier at its band's edge. Tunnelling or a crossing off the line can make a real activation energy far lower, and a repulsive centre's field adds to it. Marcus's is (released − λ)²/4λ, for the mean relaxation energy λ, where the two are within twofold. A capture is inverted if it releases more than the final charge's relaxation energy. Light's energies are vertical ones, between the level and that band's edge. They're given where they lie in the gap and both charges keep the carrier on the defect, and don't show that it glows. A width is at half height, for a Gaussian. It takes one vibration along the line for all those in the cell, and so is narrower than they would give wherever soft and stiff ones both take part. A cross-section is for direct capture by many phonons alone, into one final structure, and is the coefficient over √(3kT/m), with the density-of-states mass. It leaves out capture through excited or hydrogen-like states, other vibrations, Auger capture and light, so a real one can be far larger. The carrier is taken to be in its band, though many oxides trap holes by themselves. A host's atom between the sites, with an empty site beside it, has sometimes just swung aside by about 1 Å, with its bonds whole. A small v is a vacancy.", "notes_with_values_in_HSE06_unless_they_name_another_method": ["In this host HSE06 traps a hole with no defect, about 0.29 eV from its band's edge. So a defect binds one only by as much as its level is deeper than that.", "Some of these results are doubtful; see the notes after them."], "band_gap_eV": {"HSE06": 5.24, "DD-r²SCAN": 6.03, "HISS": 5.89, "r²SCAN": 4.23}, "level_above_valence_band_eV": {"HSE06": 0.49, "DD-r²SCAN": 1.03, "HISS": 1.05, "r²SCAN": -0.16}, "distance_between_the_minima_u½Å": {"HSE06": 3.66, "DD-r²SCAN": 3.62, "HISS": 3.63, "r²SCAN": 3.11}, "longest_move_of_an_atom_Å": {"HSE06": 0.25, "DD-r²SCAN": 0.24, "HISS": 0.25, "r²SCAN": 0.16}, "part_of_each_relaxation_energy_from_ions_beyond_the_cell_eV": 0.31, "states": [{"charge": 3, "net_spin_μB": 1, "structure_in_HSE06": "One V lies 0.76 Å from a 7-fold site of La, with 4 O at 1.70 to 1.72 Å.", "relaxation_is_a_rough_one_from_an_extended_curve_in": "HSE06 and r²SCAN", "relaxation_energy_eV": {"HSE06": 1.01, "DD-r²SCAN": 1.09, "HISS": 1.16, "r²SCAN": 0.72}, "phonon_energy_meV": {"HSE06": 22, "DD-r²SCAN": 23, "HISS": 23, "r²SCAN": 17}, "Huang_Rhys_factor": {"HSE06": 37.0, "DD-r²SCAN": 39.0, "HISS": 42.0, "r²SCAN": 29.0}}, {"charge": 2, "net_spin_μB": 0, "structure_in_HSE06": "One V lies 0.86 Å from a 7-fold site of La, with 4 O at 1.70 to 1.72 Å.", "relaxation_energy_eV": {"HSE06": 1.17, "DD-r²SCAN": 1.2, "HISS": 1.25, "r²SCAN": 0.89}, "phonon_energy_meV": {"HSE06": 24, "DD-r²SCAN": 25, "HISS": 26, "r²SCAN": 23}, "Huang_Rhys_factor": {"HSE06": 40.0, "DD-r²SCAN": 41.0, "HISS": 41.0, "r²SCAN": 30.0}}], "electron_capture": {"reaction": "V_La(+3) + e⁻ → V_La(+2)", "centre": "attractive", "energy_released_eV": {"HSE06": 4.75, "DD-r²SCAN": 5.0, "HISS": 4.84, "r²SCAN": 4.38}, "barrier_on_the_curves_eV": {"HSE06": "over 2.5", "DD-r²SCAN": "over 2.5", "HISS": "over 2.5", "r²SCAN": "over 2.5"}, "Marcus's_barrier_eV": {"HSE06": "over 2.5", "DD-r²SCAN": "over 2.5", "HISS": "over 2.5", "r²SCAN": "over 2.5"}, "emitted_light_eV": {"HSE06": 3.58, "DD-r²SCAN": 3.8, "HISS": 3.59, "r²SCAN": 3.49}, "its_width_at_0_K_eV": {"HSE06": 0.47, "DD-r²SCAN": 0.47, "HISS": 0.48, "r²SCAN": 0.45}, "doubts_on_the_cross_section": "In HSE06 the capture releases over three times its relaxation energy, where one vibration gives far too little, and other routes usually take over. An attractive centre often captures much faster through its hydrogen-like states.", "direct_multiphonon_cross_section_at_300_K_cm²": {"HSE06": "under 1e-24", "DD-r²SCAN": "under 1e-24", "HISS": "under 1e-24", "r²SCAN": "under 1e-24"}, "in_HSE06": {"coupling_eV_per_u½Å": 0.015, "coupling_taken_at": "V_La(+3)", "Sommerfeld_factor_at_300_K": 19.0}}, "hole_capture": {"reaction": "V_La(+2) + h⁺ → V_La(+3)", "centre": "repulsive", "energy_released_eV": {"HSE06": 0.49, "DD-r²SCAN": 1.03, "HISS": 1.05, "r²SCAN": -0.16}, "barrier_rests_on_an_extended_curve_in": "r²SCAN", "barrier_on_the_curves_eV": {"HSE06": 0.08, "DD-r²SCAN": 0.0, "HISS": 0.0}, "Marcus's_barrier_eV": {"HSE06": 0.08, "DD-r²SCAN": 0.0, "HISS": 0.0, "r²SCAN": 0.29}, "absorbed_light_that_frees_the_carrier_eV": {"HSE06": 1.66, "DD-r²SCAN": 2.24, "HISS": 2.3, "r²SCAN": 0.73}, "direct_multiphonon_cross_section_at_300_K_cm²": {"HSE06": 1.2e-19, "DD-r²SCAN": 2.4e-18, "HISS": 2.1e-18, "r²SCAN": 2e-23}, "its_range_among_the_hybrids_in_decades": 1.3, "in_HSE06": {"coupling_eV_per_u½Å": 0.0082, "coupling_taken_at": "V_La(+3)", "Sommerfeld_factor_at_300_K": 0.0007, "coefficient_at_300_K_cm³_per_s": 9.4e-13, "cross_section_cm²": {"150 K": 4.1e-21, "450 K": 5.8e-19}, "its_activation_energy_near_300_K_eV": 0.11}}, "agreement_between_methods": {"the_level_lies": {"in the gap's lower half": "HSE06, DD-r²SCAN and HISS", "outside the gap": "r²SCAN"}, "the_lower_barrier_on_the_curves_is": {"the hole's": "HSE06, DD-r²SCAN, HISS and r²SCAN"}, "the_electron's_capture_is": {"inverted": "HSE06, DD-r²SCAN, HISS and r²SCAN"}, "the_hole's_capture_is": {"not inverted": "HSE06, DD-r²SCAN, HISS and r²SCAN"}, "range_of_λ_among_the_hybrids_as_percent_of_its_mean": 10}, "atoms_in_HSE06": {"orbital_that_takes_the_carrier": "By Löwdin's projections at x = 0.5 and one k-point, which can make like atoms differ, it has 74% on O5 (mostly p) and 6% on La7 (mostly d), and 6% on the half of the atoms that is furthest from the defect.", "bonds_and_near_distances_that_change_most_Å_from_+3_to_+2": ["La7–O5 2.629 → 2.377", "O5–La5 2.772 → 2.547", "O5–La4 2.761 → 2.547", "La6–O6 2.694 → 2.809", "La7–O7 2.318 → 2.432", "La2–O2 2.980 → 2.868"], "columns": "atom | place at x = 0, in Å from the defect's middle | move to x = 1, in Å | moments at x = 0 and 1, in μB | Bader charges likewise", "nearest_atoms": ["V1 | 0.00 0.00 0.00 | 0.00 -0.03 -0.08 | 0.00 0.00 | 2.31 2.30", "O1 | 0.00 -1.66 0.37 | 0.00 -0.03 -0.10 | 0.00 0.00 | -1.17 -1.17", "O2 | -1.43 0.86 0.36 | -0.02 -0.05 -0.11 | 0.02 0.00 | -1.17 -1.17", "O3 | 1.43 0.86 0.34 | 0.01 -0.05 -0.10 | 0.02 0.00 | -1.17 -1.17", "O4 | 0.00 -0.02 -1.72 | 0.00 -0.02 -0.08 | 0.00 0.00 | -1.21 -1.21", "O5 | 0.01 2.39 2.38 | -0.01 0.25 -0.04 | 0.84 0.00 | -0.85 -1.43", "La1 | 2.04 1.15 -2.54 | 0.01 -0.01 0.00 | 0.00 0.00 | 2.15 2.14", "La2 | -2.04 1.15 -2.54 | -0.01 -0.01 0.00 | 0.00 0.00 | 2.15 2.14", "La3 | 0.00 -2.37 -2.56 | 0.00 -0.03 -0.01 | 0.00 0.00 | 2.15 2.14", "O6 | 2.34 -1.30 2.40 | -0.03 -0.04 -0.04 | 0.00 0.00 | -1.43 -1.43", "La4 | 2.00 3.44 0.78 | -0.10 -0.04 0.04 | 0.01 0.00 | 2.16 2.16", "La5 | -2.00 3.44 0.78 | 0.10 -0.04 0.04 | 0.01 0.00 | 2.16 2.16", "La6 | 2.01 1.00 3.77 | -0.04 0.08 -0.01 | 0.00 0.00 | 2.17 2.16", "La7 | 0.00 4.59 3.81 | 0.00 -0.09 -0.01 | 0.03 0.00 | 2.14 2.14", "O7 | 0.00 6.85 4.36 | 0.00 0.03 0.02 | 0.02 0.00 | -1.39 -1.40"]}, "curves_in_HSE06": {"columns": "x | Q in u½Å | the cell's energy in eV above its own minimum, of V_La(+3) | of V_La(+2). Brackets mark a point that the curve leaves out, as one charge's electrons are changing their state there or before it, and a dash one that wasn't obtained.", "points": ["-1.87 | -6.85 | 2.601 | 6.052", "-1.37 | -5.02 | 1.399 | 4.283", "-0.90 | -3.28 | 0.599 | 2.847", "-0.44 | -1.59 | 0.142 | 1.700", "0.00 | 0.00 | 0.000 | 0.859", "0.25 | 0.91 | 0.046 | 0.496", "0.50 | 1.83 | 0.182 | 0.226", "0.75 | 2.74 | 0.398 | 0.058", "1.00 | 3.66 | (0.644) | 0.000", "1.39 | 5.09 | (0.802) | 0.152", "1.77 | 6.48 | – | 0.615", "2.15 | 7.85 | – | 1.414", "2.53 | 9.26 | – | 2.612"]}, "host_crystal": {"primitive_cell_Å": ["3.9352 0.0000 0.0000", "-1.9676 3.4080 0.0000", "0.0000 0.0000 6.1270"], "supercell_matrix": [[2, 4, 0], [2, -2, 0], [-1, -2, -2]], "nearest_image_Å": 13.6, "means_over_directions_in_r²SCAN": {"optical_permittivity": 4.45, "static_permittivity": 26.2, "mean_longitudinal_optical_phonon_meV": 64}, "masses_of_one_band_and_valley_in_HSE06": {"electron": {"density_of_states": 1.0, "harmonic_mean": 1.0}, "hole": {"density_of_states": 2.3, "harmonic_mean": 1.9}}}, "notes_on_the_results": {"notes_with_values_in_HSE06_unless_they_name_another_method": ["In r²SCAN the level lies outside the gap, so one of the two charges would give up its carrier to a band.", "With no defect, this host traps two holes in HSE06 as an O–O bond, and this level is little deeper than that, if at all. "]}, "run_times": ["HSE06 relaxation and search for lower electronic states in our DFT code, 3 runs (120 atoms): 22 to 36 s each on one H100.", "HSE06 in our DFT code: both charges' relaxations, the points of both curves, and the searches for lower electronic states (120 atoms): 200 s on one H100.", "HSE06 relaxation of the perfect supercell, and band edges in the primitive cell, in our DFT code (120 atoms): 19 s on one H200.", "HSE06 electron–phonon couplings with the band edges in our DFT code (120 atoms): 207 s on one H100.", "DD-r²SCAN in our DFT code: both charges' relaxations, the points of both curves, and the searches for lower electronic states (120 atoms): 262 s on one H100.", "DD-r²SCAN relaxation of the perfect supercell, and band edges in the primitive cell, in our DFT code (120 atoms): 19 s on one H200.", "HISS in our DFT code: both charges' relaxations, the points of both curves, and the searches for lower electronic states (120 atoms): 240 s on one H100.", "HISS relaxation of the perfect supercell, and band edges in the primitive cell, in our DFT code (120 atoms): 31 s on one H200.", "r²SCAN in our DFT code: both charges' relaxations, the points of both curves, and the searches for lower electronic states (120 atoms): 966 s on 32 vCPUs (AMD EPYC 9755).", "r²SCAN relaxation of the perfect supercell, and band edges in the primitive cell, in our DFT code (120 atoms): 18 s on 32 vCPUs (AMD EPYC)."]}